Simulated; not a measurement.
{"formula": "Mg4Au5In", "space_group": "P4/mmm", "property": "electric field gradients and quadrupole couplings", "method": {"name": "r²SCAN", "program": "dft", "known_error": "These runs use's own PAW data, which differ from the ground state's."}, "notes": ["The gradients are for atoms at rest. Vzz is the tensor's principal value of largest size. A coupling is the size of eQVzz/h, for the isotope's tabulated quadrupole moment Q (Stone, IAEA, INDC(NDS)-0833, 2021). A site's number counts its element's sites in the structure's order.", "Spin–orbit coupling is left out, which can move the gradients at and beside Au and In. In our tests it moved some heavy elements' by next to nothing, and Bi's in Bi₂Se₃ by over half."], "caution": "Some of these results are doubtful; see the notes after them.", "values": {"sites": {"Mg1": {"Vzz_1e21_V_per_m2": -0.1, "asymmetry": 0.0, "isotope": "25Mg", "quadrupole_coupling_size_MHz": 0.475, "highest_NQR_line_MHz": 0.142}, "Mg2": {"Vzz_1e21_V_per_m2": 0.34, "asymmetry": 0.0, "isotope": "25Mg", "quadrupole_coupling_size_MHz": 1.62, "highest_NQR_line_MHz": 0.485}, "Au1": {"Vzz_1e21_V_per_m2": -1.24, "asymmetry": 0.0, "Vzz_axis": "along c", "isotope": "197Au", "quadrupole_coupling_size_MHz": 16.4, "highest_NQR_line_MHz": 8.21}, "Au2": {"Vzz_1e21_V_per_m2": -2.73, "asymmetry": 0.0, "Vzz_axis": "along c (towards a neighbouring Au)", "isotope": "197Au", "quadrupole_coupling_size_MHz": 36.1, "highest_NQR_line_MHz": 18.0}, "Au3": {"Vzz_1e21_V_per_m2": -3.31, "asymmetry": 0.0, "Vzz_axis": "along c", "isotope": "197Au", "quadrupole_coupling_size_MHz": 43.8, "highest_NQR_line_MHz": 21.9}, "In": {"Vzz_1e21_V_per_m2": -3.71, "asymmetry": 0.0, "isotope": "115In", "quadrupole_coupling_size_MHz": 69.3, "highest_NQR_line_MHz": 11.6}}}, "structure": {"cell": {"a": 3.307, "c": 16.486}, "sites": [["Mg", "2g", 0, 0, 0.0979], ["Mg", "2g", 0, 0, 0.2927], ["Au", "1c", 0.5, 0.5, 0], ["Au", "2h", 0.5, 0.5, 0.1957], ["Au", "2h", 0.5, 0.5, 0.3861], ["In", "1b", 0, 0, 0.5]], "relaxed_in": "r²SCAN", "starting_structure": "a calculated one from the Alexandria database"}, "ground_state": {"method": "r²SCAN", "program": "dft", "energy_above_hull_meV_per_atom": 23, "magnetic_order": "none"}, "notes_on_the_results": {"notes": ["At Au1, a coarser mesh of k-points changes the gradient by 24%.", "At Au2, a coarser mesh of k-points changes the gradient by 10%.", "At Au3, a coarser mesh of k-points changes the gradient by 7%.", "By Löwdin's projections in the DFT code, Au1's d orbitals hold 9.83 electrons, and dxy + dx²−y² − (dxz + dyz)/2 − dz² is 0.00, with z along the axis of Vzz; Au2's d orbitals hold 9.83 electrons, and dxy + dx²−y² − (dxz + dyz)/2 − dz² is 0.00, with z along the axis of Vzz; Au3's d orbitals hold 9.77 electrons, and dxy + dx²−y² − (dxz + dyz)/2 − dz² is 0.00, with z along the axis of Vzz. These counts move charge from anions to cations, so they compare only between sites with like neighbours, and to about 0.03 electron. A positive imbalance makes Vzz more positive, but uneven p orbitals, which aren't counted, often outweigh it.", "The gradient at Au1, Au2 and Au3 is less sure than the known error says. Those of linear gold(I) were 11 to 38% too small, and those of square-planar gold(III) up to 1.9 mm/s off, most of all where the measured one is near zero.", "At Mg1, Mg2 and In, a coarser mesh of k-points may change the gradient by up to a quarter, or by 0.04 × 10²¹ V/m² where it is small."]}, "run_times": {"this_property": ["r²SCAN single point with electric field gradients (10 atoms, 2,352 k-points): 1.9 min on 4 vCPUs (Intel Xeon).", "r²SCAN single point with electric field gradients on a coarser k-mesh as a check (10 atoms, 1,024 k-points): 47 s on 4 vCPUs (Intel Xeon).", "r²SCAN single point (10 atoms, 484 k-points): 16 s on 4 vCPUs (AMD EPYC).", "Together these used 12 vCPU-minutes."]}}